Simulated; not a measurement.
{"what": "Modifying a surface, as before an etch: O replaced by 2 F, on bare α-Al₂O₃(1-102)", "coverage": "2 exchanges in the cell, which is 1.6 per nm², or 2/5 for each (1×1) cell of the unreconstructed face", "series": "The coverage changes, through 1, 2, 5, 8 and 10 in the cell.", "method": "Plane-wave PAW DFT in our DFT code, with a smooth cutoff centred on 570 eV, a Γ-centred 2×2 mesh, a dipole correction, and Gaussian smearing of 0.02 eV, extrapolated to zero. Slabs and gases were relaxed in r²SCAN+rVV10. RPBE, rev-vdW-DF2 and HSE06 are single points on the r²SCAN+rVV10 structures and lattice, and of those only rev-vdW-DF2 has dispersion. The cell keeps the untreated lattice, so a modified layer can be strained. Energies have no zero-point, thermal or spin–orbit terms, and none is a barrier. Each slab's energy had a search for lower electronic states, spin-polarised ones included (a lighter one in HSE06). Each gas is the lowest of a few shapes, in each functional's own lowest spin, which needn't be the measured ground state.", "starting_surface": "Al₆₀O₉₀, over 121.7 Å². The slab was cut from the bulk crystal, with 3 layers of five planes, of which the lowest is held. Its back is bare and relaxed.", "search": "Basin hopping with short anneals, on the learned potentials PET-MAD-XS and PET-MAD-S (1.6), which have no spin, tried 5,456 structures, with the added atoms on the surface, in its bonds and beneath it. From the lowest, 200 more were tried on another learned potential. The lowest structures at a neighbouring coverage (after a further search) and with other added elements were also tried here, first on a learned potential. The surface's own atoms could move, but none was added or lost beyond the exchange, which fixes only the net composition. A structure didn't count if a molecule had come off, if two like added atoms had bonded, if one lay among the held atoms, or if it stood over 6 Å above the starting top. DFT calculated 20 of them and relaxed 19, with PET-MAD-S choosing the optimiser's steps. The lowest in this cell needn't be the real surface's form, nor one that it can reach.", "known_errors": "This surface's values haven't been checked against measurements. On elemental metals, r²SCAN+rVV10 overbound 14 measured adatoms by a mean 12% of their bonds (0.41 eV), and RPBE erred by 5%. Against nine measured enthalpies of reactions among main-group gases, the bare electronic energies were off by a mean 2% (0.16 eV) in r²SCAN+rVV10, 8% in RPBE, 5% in rev-vdW-DF2 and 2% in HSE06. Against four of tungsten's fluorides, which also lack spin–orbit coupling, r²SCAN+rVV10 overbound by a mean 7% (0.9 eV). Removal energies haven't been checked against measurements, and aren't etch rates. They can jump by several eV between coverages, with how well the hole heals. Of about 1,600 whose remaining atoms another calculation also reached, a fifth were over 10% lower with the rest in its lowest known form. RPBE's removal energies can be far below the others'. In one test each on Si, TiN and HfO₂, relaxing the slabs in RPBE at its own volume raised them by 1, 5 and 19% (up to 0.65 eV), which closed under a fifth of that difference. A second search, twice as hard and from another seed, ended over 0.05 eV a cell above or below the first in 3 of 78 plain overlayers, and in 33 of 76 rebuilt layers. Those 33 differed by a median 3% of the mean reaction energy (0.04 eV), and four by over 10%. On the same structures and one k-point, VASP differed from our DFT code by a mean 0.7% in both 173 reaction energies (0.01 eV) and 100 removal energies (0.03 eV). Lower structures can still have been missed. A rebuilt layer's shift of levels depends on the structure that its search ended in, which all the methods share. In 76 such layers a second search moved it by a mean 22% (0.24 eV) in r²SCAN+rVV10, and by up to 2 eV, with a change of sign. It moved 78 plain overlayers' shifts by a mean 4%, and seven of those by 0.05 to 0.5 eV.", "lowest_structure_in_r²SCAN+rVV10": "Back bonds broken in the cell, besides those of the atoms that were exchanged: 2. Added atoms that lie beneath a neighbour: 0. Atoms other than H, N, O, S and halogens that lie over 1.2 Å from the starting places that they best match: 1 Al (up to 1.9 Å). New bonds among the surface's own atoms: 1 Al–O. A structure with no broken back bond, and no added atom beneath a neighbour, is within 0.01 eV for each added atom, which is too near to rank.", "reaction_energies_eV (negative is downhill)": [{"reaction": "O(surface) + 2 HF(g) → 2 F(surface) + H₂O(g)", "mean_from_the_starting_surface": {"r²SCAN+rVV10": -2.22, "RPBE": -1.85, "rev-vdW-DF2": -2.0, "HSE06": -2.0}, "methods_on_its_sign": "they agree", "mean_from_1_to_2_in_the_cell": {"r²SCAN+rVV10": -2.24, "RPBE": -1.9, "rev-vdW-DF2": -2.02, "HSE06": -2.05}}, {"reaction": "O(surface) + F₂(g) → 2 F(surface) + 1/2 O₂(g)", "mean_from_the_starting_surface": {"r²SCAN+rVV10": -5.36, "RPBE": -4.88, "rev-vdW-DF2": -4.99, "HSE06": -5.2}, "methods_on_its_sign": "they agree"}], "taking_off_an_atom": {"about": "The energy to take one atom of the surface into the gas, alone or with ligands from within 5 Å. PET-MAD-S ranked up to 12 unlike atoms that have enough within that reach, mostly with only their own and the nearest others, and DFT relaxed what the easiest of those left behind. That had no further search, so each value is an upper bound on its reaction's energy in this cell. A lone atom was taken from a modified site. Bonds and moves are net changes, since a like atom can drop into the hole. Only these products were tried.", "from_this_surface": [{"leaves_as": "AlF₃(g)", "its_unpaired_electrons_in_r²SCAN+rVV10": 0, "energy_eV": {"r²SCAN+rVV10": 7.13, "RPBE": 5.12, "rev-vdW-DF2": 6.42, "HSE06": 6.3}, "methods_on_the_sign": "they agree", "bonds_cut": {"Al–O": 6, "Al–F": 6}, "its_ligands": "It had none of its 3 ligands, and took 3 from other atoms.", "atoms_tried": 10, "largest_move_of_the_rest_Å": 1.4}]}, "the_modified_layer": {"about": "All in r²SCAN+rVV10, as means over each group. For the surface's own atoms, two numbers are the values before and after the modification. Bonds are judged by distance. A back bond joins two of the starting surface's atoms, other than H and terminal groups, and counts as broken once it's 25% longer or another atom has gone into it. ICOHP (more negative for a stronger covalent bond, and not a bond energy) and the bond order ICOBI come from our DFT code's own, still provisional projection, and compare only between bonds of the same elements. Bader's charges are left out where their basins are in doubt. Löwdin's depend on the projection, and show only trends.", "added_atoms": [{"atoms": "2 F, bonded to 2 Al", "height_over_those_Å": 1.06, "Bader_charge_e": -0.9, "Löwdin_charge_e": -0.47, "F–Al": {"length_Å": 1.847, "range_Å": [1.75, 1.96], "ICOHP_eV": -4.91, "ICOBI": 0.36}}, {"atoms": "1 F, bonded to 3 Al", "height_over_those_Å": 0.92, "Bader_charge_e": -0.92, "Löwdin_charge_e": -0.44, "F–Al": {"length_Å": 2.017, "range_Å": [1.81, 2.15], "ICOHP_eV": -3.45, "ICOBI": 0.26}}, {"atoms": "1 F, bonded to 1 Al", "height_over_those_Å": 1.33, "Bader_charge_e": -0.88, "Löwdin_charge_e": -0.55, "F–Al": {"length_Å": 1.659, "ICOHP_eV": -7.62, "ICOBI": 0.65}}], "lowest_and_highest_added_atom_over_the_starting_top_Å": [0.05, 2.01], "mean_distance_to_the_nearest_like_added_atom_Å": {"F": 2.77}, "the_surface's_atoms": [{"atoms": "4 Al, bonded to 1 F of the added atoms", "rise_Å": -0.01, "Bader_charge_e": [2.59, 2.6], "change_of_Löwdin_charge_e": 0.04, "back_bonds_an_atom": {"before": 5.5, "kept": 4.5, "lost_in_the_exchange": 1.0}, "kept_back_bonds": {"to": "O", "length_Å": [1.909, 1.884], "ICOHP_eV": [-4.61, -4.99], "ICOBI": [0.407, 0.441]}}, {"atoms": "2 Al, bonded to 2 F of the added atoms", "rise_Å": 0.61, "Bader_charge_e": [2.58, 2.6], "change_of_Löwdin_charge_e": 0.06, "back_bonds_an_atom": {"before": 5.0, "kept": 3.0, "broken": 1.0, "lost_in_the_exchange": 1.0, "new": {"O": 0.5}}, "kept_back_bonds": {"to": "O", "length_Å": [1.864, 1.868], "ICOHP_eV": [-5.1, -4.93], "ICOBI": [0.471, 0.436]}}], "broken_back_bonds_in_the_cell": 2}, "levels_eV": {"about": "The edges are the highest filled and lowest empty levels on the mesh, from the vacuum over the top face. The whole slab's are often states of its untreated back, so the upper half's take only levels with a third or more of their weight above about the starting slab's middle, and can jump by 1 eV or more as a level crosses that share. They are a thin slab's, which may be surface states, and aren't the bulk's ionisation energy or electron affinity.", "edges": {"r²SCAN+rVV10": {"before": {"whole_slab": [-6.56, -1.76], "upper_half": [-6.56, -1.76]}, "after": {"whole_slab": [-7.21, -2.36], "upper_half": [-7.36, -2.18]}}, "HSE06": {"before": {"whole_slab": [-7.35, -1.57], "upper_half": [-7.35, -1.57]}, "after": {"whole_slab": [-8.05, -2.2], "upper_half": [-8.19, -2.01]}}}, "rise_of_the_vacuum_level_over_the_held_atoms'_potential": {"r²SCAN+rVV10": 0.63, "RPBE": 0.63, "rev-vdW-DF2": 0.6, "HSE06": 0.67}}, "other_structures": {"others_that_r²SCAN+rVV10_relaxed_to_within_0.01_to_0.2_eV_a_cell": 11, "some_with_other_sites_or_bonds (which needn't be the next lowest)": [{"r²SCAN+rVV10_energy_above_this_one_eV_a_cell": 0.02, "added_atoms": "2 F bonded to 1 Al; 2 F bonded to 3 Al. Broken bonds of the surface's own: 0."}]}, "structure": {"about": "Relaxed in r²SCAN+rVV10, in Cartesian Å, and without its 80 deepest atoms.", "cell": [[10.798, 0.0, 0.0], [0.674, 11.272, 0.0], [0.0, 0.0, 28.0]], "added": ["F 10.31 3.65 13.01", "F 1.62 4.78 12.23", "F 2.27 2.39 11.10", "F 8.19 2.00 11.04"], "others": ["Al 10.55 4.61 11.67", "O 8.86 4.88 11.10", "O 10.77 6.48 11.06", "O 2.45 11.07 11.00", "O 11.26 9.20 10.99", "O 4.18 4.33 10.98", "O 6.34 0.22 10.98", "O 6.60 8.85 10.97", "O 4.65 6.98 10.97", "Al 2.45 4.44 10.72", "Al 0.70 11.00 10.61", "Al 4.88 8.75 10.59", "Al 7.95 10.04 10.58", "Al 5.56 5.49 10.58", "Al 1.36 7.74 10.57", "Al 6.51 1.98 10.55", "Al 8.99 6.58 10.53", "Al 3.11 0.90 10.52", "O 6.44 3.79 10.14", "O 9.58 10.83 10.12", "O 0.61 4.10 10.11", "O 4.67 1.80 10.08", "O 2.98 8.56 10.07", "O 8.84 8.33 10.06", "O 10.62 1.42 10.06", "O 7.16 6.32 10.05", "O 4.64 10.56 10.03", "O 2.22 6.13 10.00", "Al 8.03 4.51 9.42", "Al 8.91 1.37 9.37", "Al 4.55 3.52 9.31", "Al 10.31 9.17 9.30", "Al 1.10 2.43 9.30", "Al 2.83 10.22 9.29", "Al 7.01 8.01 9.28", "Al 3.73 6.90 9.28", "Al 5.47 0.10 9.26", "Al 0.43 5.74 9.21", "O 2.73 3.61 8.95", "O 6.97 1.37 8.88", "O 2.34 0.98 8.88", "O 0.59 7.67 8.88", "O 9.43 5.87 8.87", "O 4.81 5.44 8.86", "O 1.03 10.33 8.86", "O 7.24 9.95 8.85", "O 8.96 3.13 8.84", "O 5.21 8.14 8.84", "O 5.27 3.22 7.60", "O 7.31 5.03 7.60", "O 4.84 0.55 7.58", "O 9.71 9.56 7.58", "O 3.51 10.00 7.58", "O 7.71 7.73 7.58", "O 9.46 0.97 7.57", "O 0.65 2.82 7.57", "O 3.10 7.32 7.57", "O 1.11 5.47 7.55", "Al 2.18 4.00 7.22", "Al 6.37 1.78 7.21", "Al 5.51 5.14 7.21", "Al 3.02 0.66 7.20", "Al 8.77 6.25 7.20", "Al 9.62 2.89 7.20", "Al 11.20 10.79 7.19", "Al 7.91 9.66 7.18", "Al 1.29 7.41 7.17", "Al 4.60 8.54 7.17"]}, "run_times": ["r²SCAN+rVV10 relaxation of the starting surface in our DFT code, with other functionals' single points (150 atoms): 1,498 s on 16 vCPUs (Intel Xeon).", "r²SCAN+rVV10 relaxations of a gas in our DFT code, with other functionals' single points, 5 runs (2 to 4 atoms): 85 to 1,851 s each on 8 vCPUs (AMD EPYC).", "relaxations with the treatment undone, on the learned potential PET-MAD-S (1.6): 227 s on 16 vCPUs (AMD EPYC 9755).", "HSE06 single points in our DFT code, from r²SCAN+rVV10's states (150 atoms): 586 s on 32 vCPUs (Intel Xeon).", "basin hopping on the learned potentials PET-MAD-XS and PET-MAD-S (1.6), 5 runs (152 atoms): 2,687 to 3,367 s each on 16 vCPUs (AMD EPYC, Intel Xeon).", "random changes to structures, with no calculation: 14 s on 4 vCPUs (Intel Xeon).", "relaxations with a learned potential, and not DFT, 6 runs (152 atoms): 2 to 24 s each on one shared H100.", "r²SCAN+rVV10 relaxations of a coverage's candidates in our DFT code, with other functionals' single points (152 atoms): 4,286 s on 16 vCPUs (Intel Xeon).", "r²SCAN+rVV10 relaxations of the surfaces that products leave behind, in our DFT code, with other functionals' single points (148 atoms): 766 s on 16 vCPUs (Intel Xeon).", "HSE06 single points in our DFT code, from r²SCAN+rVV10's states (152 atoms): 51 s on one H100."]}